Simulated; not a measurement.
{"formula": "La2Ir4AlSn3", "space_group": "P-4m2", "property": "Mössbauer parameters", "of": {"nucleus": "193Ir"}, "method": {"name": "r²SCAN", "program": "dft", "known_error": "These runs use's own PAW data, which differ from the ground state's."}, "notes": ["Spin–orbit coupling is left out, which can move the gradients at and beside Ir and Sn. In our tests it moved some heavy elements' by next to nothing, and Bi's in Bi₂Se₃ by over half."], "values": {"sites": {"Ir1": {"isomer_shift_mm_per_s": -0.76, "quadrupole_splitting_mm_per_s": 0.69, "Vzz_1e21_V_per_m2": 4.45, "asymmetry": 0, "Vzz_axis": "along c"}, "Ir2": {"isomer_shift_mm_per_s": -0.75, "quadrupole_splitting_mm_per_s": 0.59, "Vzz_1e21_V_per_m2": 3.85, "asymmetry": 0, "Vzz_axis": "along c"}, "Ir3": {"isomer_shift_mm_per_s": 0.67, "quadrupole_splitting_mm_per_s": 1.6, "Vzz_1e21_V_per_m2": 10.3, "asymmetry": 0.17, "Vzz_axis": "at right angles to c"}}, "mean_isomer_shift_mm_per_s": -0.04}, "structure": {"cell": {"a": 4.41, "c": 10.919}, "sites": [["La", "2g", 0, 0.5, 0.2531], ["Ir", "1a", 0, 0, 0], ["Ir", "1b", 0.5, 0.5, 0], ["Ir", "2g", 0, 0.5, 0.6285], ["Al", "1c", 0.5, 0.5, 0.5], ["Sn", "1d", 0, 0, 0.5], ["Sn", "2g", 0, 0.5, 0.8683]], "relaxed_in": "r²SCAN", "starting_structure": "a guess, made by putting other elements into a known structure and scaling its cell"}, "ground_state": {"method": "r²SCAN", "program": "dft", "energy_above_hull_meV_per_atom": 89, "magnetic_order": "none"}, "notes_on_the_results": {"notes": ["The parameters are for atoms at rest. Velocities are for the γ ray of 73 keV. The splitting has the sign of eQVzz, for the ground level's tabulated quadrupole moment Q of +751 mb (Stone, IAEA, INDC(NDS)-0833, 2021). A site's number counts its element's sites in the structure's order.", "By Löwdin's projections in the DFT code, Ir1's d orbitals hold 8.17 electrons, and dxy + dx²−y² − (dxz + dyz)/2 − dz² is −0.15, with z along the axis of Vzz; Ir2's d orbitals hold 8.17 electrons, and dxy + dx²−y² − (dxz + dyz)/2 − dz² is −0.15, with z along the axis of Vzz; Ir3's d orbitals hold 8.25 electrons, and dxy + dx²−y² − (dxz + dyz)/2 − dz² is −0.02, with z along the axis of Vzz. These counts move charge from anions to cations, so they compare only between sites with like neighbours, and to about 0.03 electron. A positive imbalance makes Vzz more positive, but uneven p orbitals, which aren't counted, often outweigh it.", "The isomer shift is against Ir metal, from the density at the nucleus by a straight line that is fitted to the measured shifts of 7 sites. So few sites make the known error itself unsure, and five of them are complex ions, which we calculated in salts of our own choice."]}, "run_times": {"this_property": ["r²SCAN single point with electric field gradients (10 atoms, 1,960 k-points): 4.8 min on 4 vCPUs (Intel Xeon).", "r²SCAN single point with electric field gradients on a coarser k-mesh as a check (10 atoms, 800 k-points): 1.8 min on 4 vCPUs (Intel Xeon).", "r²SCAN single point (10 atoms, 384 k-points): 45 s on 4 vCPUs (AMD EPYC).", "Together these used 29 vCPU-minutes."]}}